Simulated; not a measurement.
{"formula": "CoNiAs", "space_group": "Amm2", "property": "plasma frequency and Fermi velocity", "method": {"name": "r²SCAN", "program": "The DFT code and BoltzTraP2 26.3.1", "known_error": "In our tests on 28 metals, its plasma frequencies missed the measured ones by 13% in the median and were mostly too high, most of all in the magnets Fe and FeSn, at 1.7 and 2.6 times the measured."}, "notes": ["BoltzTraP2 interpolated the bands from 419 irreducible k-points. The sums over the Fermi surface are at 300 K, without spin–orbit coupling. The plasma frequency is Drude's, unscreened. All electrons are taken to have one mean free path λ, which isn't calculated. Correlations that make electrons heavier are left out.", "These are the figures of the magnetic order that is given, and can change much with that order.", "The remaining notes are on the crystal's structure and ground state.", "r²SCAN puts the magnetic metals Cr, Fe and Co too low in energy beside many of their compounds, so one that has been made can seem unstable, most of all where that element is among its competing phases.", "r²SCAN can give a metal moments that are too large, or that the real one lacks, and can choose the wrong order."], "caution": "The crystal's structure or ground state is in some doubt; see the notes after the results.", "structure": {"cell": {"a": 3.513, "b": 10.291, "c": 6.077}, "sites": [["Co", "2a", 0, 0, 0], ["Co", "4d", 0, 0.2081, 0.4222], ["Ni", "2b", 0.5, 0, 0.3502], ["Ni", "4e", 0.5, 0.126, 0.7366], ["As", "2a", 0, 0, 0.6028], ["As", "4e", 0.5, 0.1673, 0.1099]], "relaxed_in": "r²SCAN", "starting_structure": "a calculated one from the Materials Project"}, "values": {"plasma_frequency_eV": 2.18, "rms_fermi_velocity_1e5_m_per_s": 2.63, "resistivity_times_mean_free_path_1e-16_ohm_m2": 28.8, "lowest_plasma_frequency_eV": 1.71, "highest_plasma_frequency_eV": 2.89, "resistivity_times_mean_free_path_along_best_axis_1e-16_ohm_m2": 16.1, "resistivity_times_mean_free_path_along_worst_axis_1e-16_ohm_m2": 48.6}, "ground_state": {"method": "r²SCAN", "program": "dft", "energy_above_hull_meV_per_atom": 112, "magnetic_order": "antiferromagnetic"}, "notes_on_the_results": {"notes": ["The plasma frequency is 2.89 eV along c, 1.71 along b and 1.71 along a, with a root mean square of 2.18.", "The resistivity times λ is 16.1 × 10⁻¹⁶ Ω m² along c, 47.0 along b and 48.6 along a, with a harmonic mean of 28.8.", "The remaining notes are on the crystal's structure and ground state.", "The crystal's relaxation began in space group P-62m with 9 atoms in the primitive cell, and didn't keep that symmetry.", "Another structure of this formula, one from OQMD in space group P4/nmm, lies 40 meV per atom below the crystal."]}, "run_times": {"this_property": ["r²SCAN single point with band energies, 6 runs (18 atoms, 384 k-points, spin-polarised): from 3.6 min (bands at 72 k-points) to 6.0 min (bands at 210 k-points) on 16 vCPUs (AMD EPYC), summing to 30 min.", "BoltzTraP2, band interpolation and Boltzmann transport, 3 runs (18 atoms, 18 bands): from 7 s (72 irreducible k-points) to 9 s (419 irreducible k-points) on 4 vCPUs (AMD EPYC), summing to 23 s.", "Together these used 8.0 vCPU-hours."]}}